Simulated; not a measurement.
{"formula": "Cs2Mg(H2P2O7)2·2H2O", "space_group": "P-1", "property": "Seebeck coefficient against doping and temperature", "of": {"carriers": "holes"}, "method": {"name": "Boltzmann equation at a constant relaxation time, on HSE06's bands with spin–orbit coupling, as our own script fitted them to its levels and r²SCAN's", "program": "The DFT code and BoltzTraP2 26.3.1", "known_error": "In our only tests with gaps over 1 eV in r²SCAN, on three oxides and TiCoSb, whose gaps reach 2.2 eV, it fell short of all 14 measured coefficients, typically by a third."}, "notes": ["BoltzTraP2 interpolated the bands from 130 k-points that symmetry leaves distinct, and misses further points near the edges by about 1 meV.", "Each mass is that of one parabolic band with as many holes and the same conductivity or Seebeck coefficient.", "The values without an axis are for grains of all orientations side by side. In so low a symmetry the axes are the conductivity's principal ones, which are found anew at each doping and temperature.", "While one sign of carrier conducts, the coefficient depends on how the relaxation time changes with energy, and not on its length. The second set of values has scattering in proportion to the density of states, which in doped crystals missed measurements by more, nearly always falling short, and sometimes had the wrong sign.", "Doping only moves the Fermi level in the static crystal's bands, which is crude at 10²¹ per cm³. Phonon drag and polarons are left out, and whether the crystal can be so doped or so heated isn't calculated.", "The remaining notes are on the crystal's structure and ground state.", "The gap in r²SCAN is typically 20 to 30% too narrow, by our tests."], "caution": "Some of these results are doubtful; see the notes after them.", "values": {"net_doping_per_cm3": [1e+18, 1e+19, 1e+20, 1e+21], "seebeck_coefficient_microvolt_per_K": {"300 K": [782, 583, 384, 181], "600 K": [814, 616, 417, 216], "900 K": [844, 646, 448, 249]}, "seebeck_coefficient_with_scattering_by_density_of_states_microvolt_per_K": {"300 K": [807, 609, 411, 210], "600 K": [846, 648, 449, 249], "900 K": [884, 686, 487, 290]}, "seebeck_coefficient_by_axis_microvolt_per_K": {"best conducting": {"300 K": [784, 585, 386, 183], "600 K": [812, 614, 415, 213], "900 K": [839, 641, 443, 243]}, "second": {"300 K": [778, 580, 381, 177], "600 K": [804, 606, 407, 205], "900 K": [826, 628, 429, 230]}, "third": {"300 K": [775, 577, 378, 176], "600 K": [868, 670, 472, 280], "900 K": [930, 732, 533, 335]}}, "conductivity_over_relaxation_time_1e18_per_ohm_m_s": {"300 K": [0.00053, 0.0053, 0.053, 0.48], "600 K": [0.00034, 0.0034, 0.034, 0.31], "900 K": [0.00027, 0.0027, 0.027, 0.26]}, "conductivity_over_relaxation_time_by_axis_1e18_per_ohm_m_s": {"best conducting": {"300 K": [0.0011, 0.011, 0.11, 0.96], "600 K": [0.00068, 0.0068, 0.067, 0.63], "900 K": [0.00054, 0.0054, 0.053, 0.51]}, "second": {"300 K": [0.00045, 0.0045, 0.044, 0.39], "600 K": [0.00027, 0.0027, 0.027, 0.25], "900 K": [0.00021, 0.0021, 0.02, 0.19]}, "third": {"300 K": [9.1e-05, 0.00091, 0.009, 0.079], "600 K": [6.6e-05, 0.00066, 0.0066, 0.063], "900 K": [7.6e-05, 0.00076, 0.0076, 0.076]}}, "fermi_level_below_the_valence_band_top_eV": {"300 K": [-0.21, -0.15, -0.09, -0.02], "600 K": [-0.44, -0.32, -0.2, -0.07], "900 K": [-0.67, -0.49, -0.32, -0.13]}, "conductivity_mass_in_electron_masses": {"300 K": [53, 53, 53, 59], "600 K": [83, 83, 84, 90], "900 K": [100, 100, 100, 110]}, "seebeck_mass_in_electron_masses": {"300 K": [9.3, 9.3, 9.2, 8.1], "600 K": [6.0, 6.0, 5.9, 5.5], "900 K": [5.0, 5.1, 5.0, 4.8]}, "highest_power_factor_over_relaxation_time_1e10_W_per_m_K2_s": {"300 K": 1.6, "600 K": 1.5, "900 K": 1.6}, "doping_at_that_power_factor_per_cm3": {"300 K": 8e+20, "600 K": 1e+21, "900 K": 1e+21}, "seebeck_coefficient_at_that_power_factor_microvolt_per_K": {"300 K": 202, "600 K": 216, "900 K": 249}, "gap_of_these_bands_eV": 7.3}, "structure": {"cell": {"a": 7.057, "b": 7.459, "c": 7.98, "alpha": 83.64, "beta": 68.87, "gamma": 87.53}, "sites": [["Cs", "2i", 0.4099, 0.795, 0.2207], ["Mg", "1a", 0, 0, 0], ["H", "2i", 0.1164, 0.1952, 0.6553], ["H", "2i", 0.1271, 0.3226, 0.7971], ["H", "2i", 0.2224, 0.471, 0.0489], ["H", "2i", 0.3995, 0.2498, 0.4041], ["P", "2i", 0.1277, 0.2457, 0.2612], ["P", "2i", 0.2732, 0.6958, 0.7532], ["O", "2i", 0.0797, 0.2054, 0.784], ["O", "2i", 0.1136, 0.7233, 0.6482], ["O", "2i", 0.1665, 0.1219, 0.1162], ["O", "2i", 0.1977, 0.1819, 0.4144], ["O", "2i", 0.2228, 0.4356, 0.1764], ["O", "2i", 0.2374, 0.5095, 0.854], ["O", "2i", 0.2557, 0.8487, 0.8651], ["O", "2i", 0.473, 0.7031, 0.5839]], "relaxed_in": "r²SCAN", "starting_structure": "a measured one from the Crystallography Open Database"}, "ground_state": {"method": "r²SCAN", "program": "dft", "energy_above_hull_meV_per_atom": 0, "magnetic_order": "none"}, "notes_on_the_results": {"notes": ["The holes are so heavy that they may hop rather than move in bands, which the calculation assumes.", "The bands are r²SCAN's, corrected by a fit to HSE06's own levels at 37 k-points. Near the edges the fit misses a point that is left out of it by about 2 meV, on average.", "The bands have a gap of 7.30 eV, against a gap of 6.15 eV in r²SCAN with spin–orbit coupling.", "Within 0.3 eV of their top, the valence bands have maxima at the zone-boundary point k = (0, 0.5, 0.5) (one valley), at the zone-boundary point k = (0.5, 0, 0.5) (one valley, 0.05 eV lower) and at the zone-boundary point k = (0.5, 0, 0) (one valley, 0.20 eV lower). Here k is in the reciprocal axes of the conventional cell. Valleys with a barrier of under 15 meV between them count as one.", "The highest power factor is sought among the dopings of 10¹⁷ to 10²¹ per cm³ that give the coefficient the carriers' own sign, and leave the Fermi level within 0.5 eV of the gap. At 600 and 900 K it is still rising at one of those limits."]}, "run_times": {"this_property": ["r²SCAN+SOC single point with band energies, 5 runs (31 atoms, 36 k-points): from 13 s (bands at 7 k-points) to 2.4 min (bands at 102 k-points) on 16 vCPUs, summing to 4.2 min.", "Gaussian-process model of a hybrid's correction to the bands, 3 runs: 1 to 2 s each on 4 vCPUs (AMD EPYC), summing to 5 s.", "HSE06+SOC single point with band energies, 3 runs (31 atoms, 12 k-points, light settings): from 69 s (bands at 9 k-points) to 2.6 min (bands at 12 k-points) on 32 vCPUs (Intel Xeon), summing to 5.4 min.", "BoltzTraP2, band interpolation and Boltzmann transport (31 atoms, 14 bands, 130 irreducible k-points): 6 s on 4 vCPUs (AMD EPYC).", "BoltzTraP2, band interpolation and search for valleys (31 atoms, 14 bands, 130 irreducible k-points): 4 s on 4 vCPUs (AMD EPYC).", "Together these used 4.0 vCPU-hours."]}}